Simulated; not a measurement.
{"formula": "LaPdZn11", "space_group": "C2/m", "property": "relaxed structure and formation energy", "method": {"name": "r²SCAN", "program": "dft", "known_error": "On alloys and other crystals with few anions or none in our tests, it missed measured formation enthalpies by 0.05 eV per atom and volumes by 1.5% on average. Its competing phases and elements may have used any of our builds. Put on one zero, their energies agreed within 0.13 meV per atom in nine of ten, but about one magnetic run in fifty ended in another state."}, "notes": ["A learned potential took the relaxation's first steps, and DFT finished it. No distortion of lower symmetry was looked for, except any that an order of spins or orbitals brings, so the crystal may be unstable against one.", "The hull is built from a list of measured and predicted phases of these elements, in the same method. Most of those were relaxed by a learned potential and then loosely by DFT, which in a few left the potential's cell as it was.", "In our tests the cohesive energies of 22 transition metals missed by 0.4 eV per atom on average, and a compound carries its elements' errors in proportion.", "The states at the Fermi level are averaged over about 0.1 eV.", "A label such as Zn1 counts that element's sites, in the structure's order.", "The formation energy is relative to double hcp La, fcc Pd (ferromagnetic in r²SCAN, unlike the real metal; the moments lower that metal by about 10 meV per Pd atom) and hcp Zn.", "Our list of phases has no other structure of this formula, so none was compared."], "values": {"formation_energy_eV_per_atom": -0.289, "energy_above_hull_meV_per_atom": 41, "cohesive_energy_eV_per_atom": 2.15, "band_gap_eV": 0.0, "states_at_fermi_level_per_eV_per_atom": 0.32, "unenhanced_sommerfeld_coefficient_mJ_per_K2_per_mol_of_atoms": 0.75, "density_g_per_cm3": 7.78, "volume_Å3_per_atom": 15.84, "magnetic_order": "none", "dimensions_of_bonding": 3, "is_polar": false, "nearest_neighbours_Å": {"Pd–Zn": 2.53, "Zn–Zn": 2.53, "La–Zn": 3.22}, "neighbours": {"La": "18 Zn at 3.22 to 3.44 Å and 2 Pd at 3.42 Å", "Pd": "10 Zn (2 at 2.53, 4 at 2.60 and 4 at 2.73 Å) and 2 La at 3.42 Å [icosahedron]", "Zn1": "2 Pd at 2.53 Å, 8 Zn (4 at 2.59 and 4 at 2.77 Å) and 2 La at 3.43 Å [icosahedron]", "Zn2": "10 Zn at 2.53 to 2.79 Å and 2 La at 3.44 Å [icosahedron]", "Zn3": "9 Zn at 2.59 to 2.92 Å, 1 Pd at 2.60 Å and 2 La at 3.25 and 3.26 Å [distorted icosahedron]", "Zn4": "12 Zn at 2.59 to 3.19 Å, 1 Pd at 2.73 Å and 1 La at 3.22 Å"}, "lowest_mixture_of_other_formulas": [{"formula": "LaZn11", "space_group": "I4_1/amd", "share_of_atoms": 0.577, "formation_energy_eV_per_atom": -0.268, "structure_is_from": "the Materials Project"}, {"formula": "LaPd2Zn9", "space_group": "I4_1/amd", "share_of_atoms": 0.346, "formation_energy_eV_per_atom": -0.424, "structure_is_from": "Alexandria"}, {"formula": "PdZn3", "space_group": "I4/mmm", "share_of_atoms": 0.077, "formation_energy_eV_per_atom": -0.376, "structure_is_from": "the Materials Project"}], "energy_above_that_mixture_meV_per_atom": 41}, "structure": {"cell": {"a": 5.061, "b": 12.791, "c": 6.84, "beta": 111.58}, "sites": [["La", "2a", 0, 0, 0], ["Pd", "2c", 0, 0, 0.5], ["Zn", "2d", 0, 0.5, 0.5], ["Zn", "4e", 0.25, 0.25, 0], ["Zn", "8j", 0.1118, 0.386, 0.2272], ["Zn", "8j", 0.1691, 0.1774, 0.3581]], "relaxed_in": "r²SCAN", "before_relaxation": {"source": "a calculated one from the Alexandria database", "space_group": "C2/m", "cell": {"a": 5.139, "b": 12.948, "c": 6.928, "beta": 111.71}, "sites": [["La", "2a", 0, 0, 0], ["Pd", "2c", 0, 0, 0.5], ["Zn", "2d", 0, 0.5, 0.5], ["Zn", "4e", 0.25, 0.25, 0], ["Zn", "8j", 0.1111, 0.3878, 0.2238], ["Zn", "8j", 0.171, 0.1764, 0.3591]]}}, "notes_on_the_results": {"notes": ["The relaxed crystal is itself among the listed phases, one from Alexandria.", "No lower state came from starting with parallel spins."]}, "run_times": {"relaxation_and_ground_state": ["The learned potential PET-MAD, first guess at the structure, which DFT may not use (13 atoms): 17 s on 4 vCPUs (AMD EPYC).", "r²SCAN single point, 2 runs (13 atoms): 19 s (192 k-points, light settings) and 20 s (48 k-points, spin-polarised) on 4 vCPUs (AMD EPYC).", "r²SCAN single point, 3 runs (13 atoms): from 11 s (192 k-points, spin-polarised, light settings) to 14 s (450 k-points) on 16 vCPUs (AMD EPYC), summing to 38 s.", "r²SCAN relaxation, 2 runs (13 atoms, 5 steps): 17 s (240 k-points) and 26 s (450 k-points) on 16 vCPUs (AMD EPYC).", "r²SCAN single point with band energies (13 atoms, 240 k-points, bands at 338 k-points): 16 s on 16 vCPUs (AMD EPYC).", "Together these used 30 vCPU-minutes."]}}